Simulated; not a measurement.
{"formula": "InP", "space_group": "F-43m", "property": "Seebeck coefficient against doping and temperature", "of": {"carriers": "electrons"}, "method": {"name": "Boltzmann equation at a constant relaxation time, on r²SCAN's bands with spin–orbit coupling and without rVV10", "program": "The DFT code and BoltzTraP2 26.3.1", "known_error": "In our only tests with gaps over 1 eV in r²SCAN, on three oxides and TiCoSb, whose gaps reach 2.2 eV, it fell short of all 14 measured coefficients, typically by a third."}, "notes": ["BoltzTraP2 interpolated the bands from 119 k-points that symmetry leaves distinct, and misses further points near the edges by about 1 meV.", "Each mass is that of one parabolic band with as many electrons and the same conductivity or Seebeck coefficient.", "While one sign of carrier conducts, the coefficient depends on how the relaxation time changes with energy, and not on its length. The second set of values has scattering in proportion to the density of states, which in doped crystals missed measurements by more, nearly always falling short, and sometimes had the wrong sign.", "Doping only moves the Fermi level in the static crystal's bands, which is crude at 10²¹ per cm³. Phonon drag and polarons are left out, and whether the crystal can be so doped or so heated isn't calculated."], "caution": "Some of these results are doubtful; see the notes after them.", "structure": {"cell": {"a": 5.886}, "sites": [["In", "4a", 0, 0, 0], ["P", "4c", 0.25, 0.25, 0.25]], "relaxed_in": "r²SCAN+rVV10", "starting_structure": "a measured one from the Crystallography Open Database"}, "values": {"net_doping_per_cm3": [1e+18, 1e+19, 1e+20, 1e+21], "seebeck_coefficient_microvolt_per_K": {"300 K": [-183, -58, null, null], "600 K": [-272, -111, null, null], "900 K": [-331, -158, null, null]}, "seebeck_coefficient_with_scattering_by_density_of_states_microvolt_per_K": {"300 K": [-132, -25, null, null], "600 K": [-210, -57, null, null], "900 K": [-262, -90, null, null]}, "conductivity_over_relaxation_time_1e18_per_ohm_m_s": {"300 K": [0.31, 2.5, null, null], "600 K": [0.28, 2.4, null, null], "900 K": [0.25, 2.2, null, null]}, "undoped_seebeck_coefficient_microvolt_per_K": {"600 K": -606, "900 K": -365}, "undoped_seebeck_coefficient_with_scattering_by_density_of_states_microvolt_per_K": {"600 K": -864, "900 K": -563}, "undoped_conductivity_over_relaxation_time_1e18_per_ohm_m_s": {"600 K": 0.00014, "900 K": 0.0083}, "undoped_carriers_of_each_sign_per_cm3": {"600 K": 430000000000000.0, "900 K": 2.7e+16}, "fermi_level_above_the_conduction_band_bottom_eV": {"300 K": [0.03, 0.18, null, null], "600 K": [-0.02, 0.16, null, null], "900 K": [-0.1, 0.13, null, null]}, "conductivity_mass_in_electron_masses": {"300 K": [0.091, 0.11, null, null], "600 K": [0.1, 0.12, null, null], "900 K": [0.11, 0.13, null, null]}, "seebeck_mass_in_electron_masses": {"300 K": [0.082, 0.091, null, null], "600 K": [0.087, 0.095, null, null], "900 K": [0.094, 0.1, null, null]}, "highest_power_factor_over_relaxation_time_1e10_W_per_m_K2_s": {"300 K": 1.1, "600 K": 3.0, "900 K": 8.6}, "doping_at_that_power_factor_per_cm3": {"300 K": 2e+18, "600 K": 7e+18, "900 K": 8e+19}, "seebeck_coefficient_at_that_power_factor_microvolt_per_K": {"300 K": -133, "600 K": -135, "900 K": -85}, "with_a_coefficient_of_at_least_100_microvolt_per_K": {"highest_power_factor_over_relaxation_time_1e10_W_per_m_K2_s": {"900 K": 5.8}, "doping_at_that_power_factor_per_cm3": {"900 K": 3e+19}, "seebeck_coefficient_at_that_power_factor_microvolt_per_K": {"900 K": -101}}, "gap_of_these_bands_eV": 1.06}, "ground_state": {"method": "r²SCAN+rVV10", "program": "dft", "energy_above_hull_meV_per_atom": 0, "magnetic_order": "none"}, "notes_on_the_results": {"notes": ["The bands have a gap of 1.06 eV, against a gap of 1.09 eV without spin–orbit coupling.", "Within 0.3 eV of their bottom, the conduction bands have minima at Γ (one valley).", "The undoped values hang on the gap, and the coefficient above all on the assumption that electrons and holes have the same relaxation time. At 600 and 900 K they hold only for a perfect crystal, since a real one's defects can outnumber so few carriers. At 600 K the coefficient can be tens of μV/K off, since the sums count no state over 18 kT from the Fermi level. At 300 K the gap is too wide for the sums to give them.", "A null Seebeck coefficient at one doping is where the Fermi level would lie over 0.5 eV beyond the gap, which wasn't calculated.", "The highest power factor is sought among the dopings of 10¹⁷ to 10²¹ per cm³ that give the coefficient the carriers' own sign, and leave the Fermi level within 0.5 eV of the gap. At 900 K it is still rising at one of those limits. At 900 K its coefficient is under 100 μV/K in size, so the carriers' own conduction of heat would leave a poor thermoelectric.", "The remaining notes are on the crystal's structure and ground state.", "At its size, the gap in r²SCAN+rVV10 is typically 20 to 40% too narrow, by our tests, and can be under half the real one."]}, "run_times": {"this_property": ["r²SCAN single point, 2 runs (2 atoms): 1 s (6×6×6 k-mesh) and 2 s (9×9×9 k-mesh) on 4 vCPUs (Intel Xeon).", "r²SCAN single point with band energies, 2 runs (2 atoms, 6×6×6 k-mesh): 2 s (bands at 45 k-points) and 3 s (bands at 8 k-points) on 4 vCPUs (Intel Xeon).", "r²SCAN+SOC single point with band energies, 4 runs (2 atoms, 6×6×6 k-mesh): from 5 s (bands at 35 k-points) to 8 s (bands at 10 k-points) on 4 vCPUs, summing to 26 s.", "BoltzTraP2, band interpolation and Boltzmann transport (2 atoms, 8 bands, 119 irreducible k-points): 18 s on 4 vCPUs (AMD EPYC).", "BoltzTraP2, band interpolation and search for valleys (2 atoms, 8 bands, 119 irreducible k-points): 24 s on 4 vCPUs (AMD EPYC).", "Together these used 5.1 vCPU-minutes."]}}